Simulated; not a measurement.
{"formula": "CuInTiS3", "space_group": "Cmcm", "property": "orbital make-up of the electronic states", "method": {"name": "r²SCAN, with Löwdin's projections of the states", "program": "our DFT code", "known_error": "In our tests on 61 crystals, our DFT code and VASP agreed within 0.05 eV on a centre and 1 point on a share nine times in ten, but another choice of orbitals often changes a share by 10 to 60% of itself, and typically moves a centre by 0.1 eV, or by 0.3 for an early metal's d and 0.7 for a metal's p."}, "notes": ["Our DFT code projects the states on free atoms' orbitals, made orthogonal by Löwdin's method, and our own script averages over energy, so counts and shares are approximate.", "A shell's centre is the mean energy of the middle 80% of its filled states, over all its element's atoms, and its marks are the means around their 10% and 90% points. Its count includes its share of the bonds, so a formally empty shell has one too.", "Energies are from the Fermi level, and states are counted down to −12 eV, or −17 for In 5s, In 5p, Ti 3d and S 3p. A shell may have gaps between its marks, so its centre is a mean and needn't be a level. Weight in a distant band can pull a mark far out, and the centre too.", "Densities of states are of both spins, and are converged to about 5%, except beside narrow peaks and in dips. Those at the Fermi level are averaged over about 0.1 eV, so beside a steep edge they take in its tail.", "The rest of the states lies in shells that aren't named, such as most elements' outer s, or in no orbital, as between the atoms. Most metals' empty p shells aren't projected on, so their neighbours' counts and shares take in part of that weight.", "These states are calculated without spin–orbit coupling, which would split In 5p.", "The remaining notes are on the crystal's structure and ground state.", "r²SCAN puts Cu's and Ag's filled d levels too high, so such a compound's gap is typically 0.6 to 1.1 eV too narrow, and can close."], "structure": {"cell": {"a": 3.555, "b": 13.75, "c": 9.448}, "sites": [["Cu", "4c", 0, 0.4586, 0.25], ["In", "4c", 0, 0.7379, 0.25], ["Ti", "4a", 0, 0, 0], ["S", "4c", 0, 0.0622, 0.25], ["S", "8f", 0, 0.378, 0.0442]], "relaxed_in": "r²SCAN", "starting_structure": "a calculated one from the Open Quantum Materials Database"}, "values": {"filled_shells": {"Cu 3d": {"electrons_per_atom": 9.6, "centre_eV": -3.09, "lower_mark_eV": -4.8, "upper_mark_eV": -1.4}, "In 5s": {"electrons_per_atom": 1.7, "centre_eV": -3.5, "lower_mark_eV": -6.7, "upper_mark_eV": -0.9}, "In 5p": {"electrons_per_atom": 1.0, "centre_eV": null, "lower_mark_eV": null, "upper_mark_eV": -1.8}, "Ti 3d": {"electrons_per_atom": 2.7, "centre_eV": -3.37, "lower_mark_eV": null, "upper_mark_eV": -1.1}, "S 3p": {"electrons_per_atom": 4.7, "centre_eV": -3.86, "lower_mark_eV": -6.0, "upper_mark_eV": -1.3}}, "states_at_the_fermi_level_per_eV_per_atom": 0.028, "mean_states_per_eV_per_atom_in_ranges_from_the_fermi_level": {"−1.5 to 0 eV": 0.42, "−0.3 to 0 eV": 0.067, "0 to 0.3 eV": 0.13, "0 to 1.5 eV": 0.67}, "shares_at_the_fermi_level_percent": {"Ti 3d": 53, "S 3p": 26, "In 5s": 10, "Cu 3d": 5, "In 5p": 2, "the rest": 4}, "states_at_the_fermi_level_per_eV_per_atom_of_its_element": {"Cu 3d": 0.008, "In 5s": 0.017, "In 5p": 0.004, "Ti 3d": 0.089, "S 3p": 0.014}}, "ground_state": {"method": "r²SCAN", "program": "our DFT code", "energy_above_hull_meV_per_atom": 95, "magnetic_order": "none"}, "notes_on_the_results": {"notes": ["Part of In 5p lies far down, among the s bands, which pull its lower mark down to −13.9 eV, and can pull its centre too, which comes out at −6.27 eV, so neither is given as a value.", "Part of Ti 3d lies far down, among the s bands, which pull its lower mark down to −8.1 eV, so that isn't given as a value.", "Within 1.5 eV of the Fermi level the density of states, per eV and atom and averaged over about 0.1 eV, is highest (1.40) at +1.10 eV. It stays above half of that from +0.53 to +1.28 eV. Within 1.5 eV of the Fermi level it is lowest (0.022) at −0.05 eV."]}, "run_times": {"this_property": ["Our DFT code, r²SCAN single point with density of states (12 atoms, 400 k-points, 2,527-point k-mesh for the density of states): 44 s on 16 vCPUs (AMD EPYC)."]}}